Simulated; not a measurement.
{"formula": "Ba2Hf3Se8", "space_group": "C2/m", "property": "electronic permittivity and Born charges", "method": {"name": "HSE06 perturbation theory, with the ions held, on the structure from r²SCAN+rVV10", "program": "dft", "known_error": "In our tests of HSE06 on 19 crystals without moments, the electronic permittivity was typically 2% from the measured one, and at worst 35% too low."}, "notes": ["The indices and the reflectance, at normal incidence, hold well below the gap and above the vibrations, and the polarisability is by Clausius and Mossotti's relation. A single permittivity is a mean over directions, and the single index and the reflectance follow from the mean electronic permittivity. The principal indices are listed lowest first, and the birefringence is their spread.", "Tensors have x along a and y in the plane of a and b, and a Born tensor is that of the atom at its site's listed position, with a row for each direction of the field. An element's sites are numbered in the structure's order.", "The structure's stability wasn't tested in HSE06.", "The values leave out spin–orbit coupling.", "The remaining notes are on the crystal's structure and ground state.", "The gap in r²SCAN+rVV10 is typically 20 to 30% too narrow, by our tests.", "With spin–orbit coupling a gap in r²SCAN+rVV10 is usually too narrow, so it needn't be nearer the real one than the gap without."], "caution": "Some of these results are doubtful; see the notes after them.", "values": {"electronic_permittivity": 6.23, "refractive_index": 2.5, "principal_refractive_indices": [2.302, 2.566, 2.61], "birefringence": 0.308, "reflectance_below_the_gap": 0.183, "electronic_polarisability_Å3_per_formula_unit": 59.8, "electronic_permittivity_tensor": [[5.36, 0, -0.28], [0, 6.81, 0], [-0.28, 0, 6.52]], "born_charges_e": [{"site": "Ba", "mean": 2.88, "tensor": [[4.03, 0, 0.61], [0, 2.13, 0], [0.86, 0, 2.48]]}, {"site": "Hf1", "mean": 5.23, "tensor": [[3.88, 0, -2.23], [0, 4.91, 0], [-2.58, 0, 6.89]]}, {"site": "Hf2", "mean": 4.64, "tensor": [[2.27, 0, -0.04], [0, 6.7, 0], [0.05, 0, 4.95]]}, {"site": "Se1", "mean": -2.57, "tensor": [[-1.59, 0, 0.04], [0, -2.91, 0], [0.09, 0, -3.21]]}, {"site": "Se2", "mean": -2.54, "tensor": [[-2.35, 0, 0.54], [0, -4.07, 0], [0.52, 0, -1.18]]}, {"site": "Se3", "mean": -2.52, "tensor": [[-2.15, -0.67, -0.02], [-0.75, -2.16, 0.59], [-0.11, 0.4, -3.24]]}]}, "structure": {"cell": {"a": 15.482, "b": 7.836, "c": 6.819, "beta": 107.66}, "sites": [["Ba", "4i", 0.2588, 0, 0.8266], ["Hf", "2a", 0, 0, 0], ["Hf", "4h", 0, 0.2612, 0.5], ["Se", "4i", 0.1001, 0, 0.3955], ["Se", "4i", 0.3896, 0, 0.5417], ["Se", "8j", 0.0988, 0.238, 0.8941]], "relaxed_in": "r²SCAN+rVV10", "starting_structure": "a calculated one from the Alexandria database"}, "ground_state": {"method": "r²SCAN+rVV10", "program": "dft", "energy_above_hull_meV_per_atom": 75, "magnetic_order": "none"}, "notes_on_the_results": {"notes": ["Those differ slightly, which adds to the error of any difference between the runs, and can by itself fail a check.", "The field's k-mesh was a little too coarse. So HSE06's response is corrected by two thirds of the change that r²SCAN shows from that mesh to a converged one, since HSE06's electronic permittivity changed by about that share in our tests. Uncorrected, the mean electronic permittivity is 6.19."]}, "run_times": {"this_property": ["HSE06 single point (13 atoms, 15 k-points): 22 s on 16 vCPUs (Intel Xeon).", "HSE06 DFPT permittivity and Born charges with their ground state, 2 runs (13 atoms): 13 min (15 k-points) and 49 min (48 k-points) on 32 vCPUs (Intel Xeon).", "r²SCAN DFPT permittivity and Born charges with their ground state, 2 runs (13 atoms): 2.0 min (15 k-points) and 9.3 min (48 k-points) on 16 vCPUs (Intel Xeon).", "r²SCAN DFPT permittivity and Born charges with their ground state (13 atoms, 48 k-points, further k-points of its own for the field's response): 5.8 min on 16 vCPUs (Intel Xeon).", "Together these used 37 vCPU-hours."]}}